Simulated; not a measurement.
{"formula": "SrLa2Fe3O9", "space_group": "P2_1/c", "property": "magnetic ground state among collinear orders", "method": {"name": "r²SCAN+U (U = 2.5 eV on Fe)", "program": "dft", "known_error": "On oxides and halides with a U in our tests, it told rightly whether a magnet has a net moment or is an antiferromagnet in 158 of 184, missed measured ordered moments by 0.3 μB on average, and gave an order to 10 of 11 that really have none. Its competing phases and elements may have used any of our builds. Put on one zero, their energies agreed within 0.13 meV per atom in nine of ten, but about one magnetic run in fifty ended in another state."}, "notes": ["The moments are spins alone, and a site's is that within a sphere whose radius is about 0.4 of its atom's shortest bond.", "A label such as Fe1 counts that element's sites, in the structure's order.", "The polarisation is averaged over about 0.1 eV."], "caution": "Some of these results are doubtful; see the notes after them.", "values": {"magnetic_order": "ferrimagnetic", "kind_of_order_is_decided_in_this_method": false, "net_moment_μB_per_formula_unit": 4.0, "magnetisation_T": 0.26, "site_moments_μB": {"Fe1": 3.66, "Fe2": 3.67, "Fe3": [3.69, -3.88], "Fe4": [3.68, -3.88], "O1": [0.06, 0.0], "O2": [0.03, 0.01], "O8": [0.04, 0.01], "O9": [0.04, 0.0]}, "spin_polarisation_at_fermi_level_percent": 100, "whole_band_gap_of_the_insulating_spin_eV": 2.38, "list_of_orders": [{"order": "the ground state's order (spins opposed in all of the Fe3–Fe4 pairs at 3.89 Å, all at 3.91 Å and half of the Fe2–Fe4 pairs at 3.92 Å)", "energy_meV_per_magnetic_atom": -47}, {"order": "spins opposed in half of the Fe3–Fe4 pairs at 3.89 Å, all at 3.91 Å and half of the Fe2–Fe4 pairs at 3.92 Å", "energy_meV_per_magnetic_atom": -39}, {"order": "spins opposed in half of the Fe3–Fe4 pairs at 3.89 Å, half at 3.91 Å and half of the Fe2–Fe4 pairs at 3.92 Å", "energy_meV_per_magnetic_atom": -38}, {"order": "parallel spins", "energy_meV_per_magnetic_atom": 0}, {"order": "spins opposed in all of the Fe3–Fe4 pairs at 3.89 Å, all at 3.91 Å and all of the Fe2–Fe4 pairs at 3.92 Å", "energy_meV_per_magnetic_atom": 28}]}, "structure": {"cell": {"a": 13.587, "b": 5.51, "c": 9.561, "beta": 90.3}, "sites": [["Sr", "4e", 0.2488, 0.0131, 0.9979], ["La", "4e", 0.0849, 0.5152, 0.1641], ["La", "4e", 0.4179, 0.5199, 0.8303], ["Fe", "2a", 0, 0, 0], ["Fe", "2b", 0.5, 0, 0], ["Fe", "4e", 0.1689, 0.0001, 0.3329], ["Fe", "4e", 0.3306, 0.0026, 0.6658], ["O", "4e", 0.0602, -0.0091, 0.1874], ["O", "4e", 0.0854, 0.2269, 0.4444], ["O", "4e", 0.0961, 0.7359, 0.4322], ["O", "4e", 0.2306, 0.23, 0.7332], ["O", "4e", 0.2445, 0.7354, 0.7233], ["O", "4e", 0.2733, 0.0035, 0.4768], ["O", "4e", 0.4011, -0.007, 0.8494], ["O", "4e", 0.423, 0.2295, 0.1124], ["O", "4e", 0.4362, 0.7281, 0.0971]], "relaxed_in": "r²SCAN+U (U = 2.5 eV on Fe)", "starting_structure": "a calculated one from the Materials Project"}, "ground_state": {"method": "r²SCAN+U", "program": "dft", "energy_above_hull_meV_per_atom": 7}, "notes_on_the_results": {"notes": ["By their coarse meshes of k-points, the list's energies can be several meV off.", "The magnetic order is undecided, since the lowest states are too close to rank with confidence. One of them has a net moment of 6.5 μB per formula unit, and the values are for another. Spins are opposed in all of the Fe3–Fe4 pairs at 3.86 Å and in all at 3.88 Å. The pairs that O bridges at over 140° are Fe–O–Fe at 3.86 Å (157 to 161°) and 3.88 Å (164°), all opposed; and Fe–O–Fe at 3.93 Å (158 to 167°), half opposed.", "This is the lowest state found from 87 collinear starts. The list's distances and energies, per Fe, are from rougher runs with fewer k-points, on the structure relaxed from parallel spins. With the two compared states relaxed and with the full k-points, this state lies 71 meV per Fe below parallel spins. The list leaves out further states, from −38 up.", "In its magnetic order, a distortion shifts atoms by up to 0.04 Å, which is averaged out in the structure that is given. Before that averaging, Fe2 has 6 O at 1.93 to 2.00 Å; Fe1 has 6 O at 1.93 to 2.00 Å; half of Fe3 has 6 O at 1.93 to 2.03 Å and half has 6 O at 1.98 to 2.02 Å.", "The electrons with a U may settle in several states, and this is the lowest that a search found in this cell.", "The ground state's Fermi level lies about 0.4 eV below a gap of about 1.2 eV, with 4 holes between them for every 60 atoms. It is a half-metal, with its gap in the minority spin.", "The crystal comes out as a metal with its U, which suits insulators: a U favours moments, and an order of charges or orbitals that would open a gap can be missed."]}}